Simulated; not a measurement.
{"material": "amorphous Si₀.₇Hf₀.₃O₁.₇₁N₀.₁₉ on AlGaAs₂", "family": "amorphous insulators on silicon, germanium and other cubic channels", "design": {"channel": "AlGaAs2", "host": "Si", "guest": "Hf", "share": 0.3, "nitrogen": 0.1}, "what": "one periodic stack of amorphous Si₀.₇Hf₀.₃O₁.₇₁N₀.₁₉ and AlGaAs₂(001), with two interfaces", "formula": "Al24Ga24Hf15As40N10O97Si35", "method": "A stack is periodic, with two abrupt interfaces on AlGaAs₂(001), and has no native oxide, interlayer, hydrogen or fixed charge. Both of the channel's faces end in Al and Ga. The insulator has just enough extra anions to take the electrons of the faces' cut bonds. The channel is an unstrained, ordered cell of eight atoms, and not a random alloy. The insulator was melted and quenched between the faces by the learned potential PET-MAD, with every mass set to 25 u, under restraints that keep the channel whole, its back bonds free of anions, the anions apart and the film unpolarised. Then r²SCAN relaxed it for up to about eight steps at one k-point, with the channel's inner planes held, and lined up the two sides by the potentials at their atoms. The insulator's edges are medians over 6 cells of the glass alone, which PET-MAD quenched and r²SCAN relaxed. They are from PBE0 with 1/ε∞ of exact exchange, in one snapshot of PET-MAD's zero-point and 300 K vibrations. The channel's edges are HSE06's at r²SCAN's lattice, with the valence edge raised as spin–orbit coupling raises r²SCAN's. The code is our DFT code, but for the channel's lattice and spin–orbit shift and the glass's ε∞, which are VASP's.", "check_against_measurements": {"summary": "This method failed its check, against internal photoemission from one group on 12 channels and photoemission from seven groups on silicon. Between channels, a change in the insulator's conduction edge over the channel's valence edge was 0.68 eV off (root mean square), where 0.5 was allowed and predicting no change gives 0.70. A change of insulator was 0.69 eV off for electrons, against 0.64, and 0.87 for holes, against 0.92. Without silica, both were about twice as far off as predicting no change. Against internal photoemission, the conduction edges of insulators other than silica lay 0.5 eV too low on silicon, on average, and 0.5 eV too high on germanium. Barriers for holes were 0.7 eV too high on average, and Al₂O₃'s and HfO₂'s on silicon 0.9 to 2.3 eV too high. Nine of the alloy channels weren't compared, SiGe among them. The channel's gap, which the barrier for electrons subtracts, is unchecked, as are the density, the permittivity and the bonds.", "properties": {}}, "caveats": ["The potential feels no long-range field, and it sets where the ions near the interface end up, and so the interface's dipole. Melting eight pairs again in r²SCAN moved their mean barriers by up to 0.7 eV, and the standard errors leave that out.", "A stack has a gap if r²SCAN gives it over 0.3 eV at its one k-point. The others are averaged in, and the mean is unsound if they are the majority.", "By our own rule, a cell is partly crystallised if its cations' strongest Bragg peak is over half a perfect crystal's. Glassy ones have 0.15 to 0.4 of it, and some lie between.", "The hybrid's gaps of these glasses can miss those of real films by about 2 eV either way. Silica's is 9.9 eV against a measured 8.9 (Afanas'ev and Stesmans, 2000)."], "this_stack": {"electron_barrier_ev": 2.217, "hole_barrier_ev": 3.639, "r2scan_gap_at_one_k_point_ev": 1.966}, "mean_of_all_stacks": {"electron_barrier_ev": 2.108, "hole_barrier_ev": 3.747, "percent_with_a_gap": 100.0}, "partly_crystallised": false, "strongest_bragg_peak_of_the_cations": 0.161, "mean_atom_of_the_channel_faces": {"bonds_to_insulator_anions": 2.0, "bonds_to_insulator_cations": 0.125, "bonds_along_the_face": 0.0, "share_with_under_four_bonds": 0.0}, "largest_force_left_ev_angstrom": 0.069, "quench_ps": 13.8, "structure_from_learned_potential": {"lattice_angstrom": [[11.347, 0.0, 0.0], [0.0, 11.347, 0.0], [0.0, 0.0, 32.915]], "sites_fractional": [["Al", 0.0117, 0.014, 0.438], ["Ga", 0.2211, 0.2264, 0.4153], ["Al", 0.9607, 0.4774, 0.4399], ["Ga", 0.2884, 0.7377, 0.4338], ["Al", 0.4647, 0.0027, 0.4372], ["Ga", 0.773, 0.2483, 0.4267], ["Al", 0.5266, 0.5206, 0.4325], ["Ga", 0.7369, 0.7481, 0.4231], ["As", 0.1115, 0.3886, 0.3885], ["As", 0.3686, 0.112, 0.382], ["As", 0.1246, 0.86, 0.3974], ["As", 0.3905, 0.6198, 0.3844], ["As", 0.6225, 0.3669, 0.3899], ["As", 0.8859, 0.1117, 0.3858], ["As", 0.6124, 0.8914, 0.3905], ["As", 0.8773, 0.623, 0.3897], ["Al", 0.9995, 0.2517, 0.3446], ["Ga", 0.238, 0.9864, 0.3449], ["Al", 0.0013, 0.7493, 0.3472], ["Ga", 0.249, 0.4991, 0.345], ["Al", 0.4985, 0.2494, 0.3448], ["Ga", 0.749, 0.9996, 0.3448], ["Al", 0.5042, 0.7562, 0.3439], ["Ga", 0.7475, 0.495, 0.3465], ["As", 0.1246, 0.125, 0.3017], ["As", 0.3754, 0.375, 0.3017], ["As", 0.1246, 0.625, 0.3017], ["As", 0.3754, 0.875, 0.3017], ["As", 0.6246, 0.125, 0.3017], ["As", 0.8754, 0.375, 0.3017], ["As", 0.6246, 0.625, 0.3017], ["As", 0.8754, 0.875, 0.3017], ["Al", 0.0, 0.0, 0.2586], ["Ga", 0.25, 0.25, 0.2586], ["Al", 0.0, 0.5, 0.2586], ["Ga", 0.25, 0.75, 0.2586], ["Al", 0.5, 0.0, 0.2586], ["Ga", 0.75, 0.25, 0.2586], ["Al", 0.5, 0.5, 0.2586], ["Ga", 0.75, 0.75, 0.2586], ["As", 0.1246, 0.375, 0.2155], ["As", 0.3754, 0.125, 0.2155], ["As", 0.1246, 0.875, 0.2155], ["As", 0.3754, 0.625, 0.2155], ["As", 0.6246, 0.375, 0.2155], ["As", 0.8754, 0.125, 0.2155], ["As", 0.6246, 0.875, 0.2155], ["As", 0.8754, 0.625, 0.2155], ["Al", 0.0, 0.25, 0.1724], ["Ga", 0.25, 0.0, 0.1724], ["Al", 0.0, 0.75, 0.1724], ["Ga", 0.25, 0.5, 0.1724], ["Al", 0.5, 0.25, 0.1724], ["Ga", 0.75, 0.0, 0.1724], ["Al", 0.5, 0.75, 0.1724], ["Ga", 0.75, 0.5, 0.1724], ["As", 0.1246, 0.125, 0.1293], ["As", 0.3754, 0.375, 0.1293], ["As", 0.1246, 0.625, 0.1293], ["As", 0.3754, 0.875, 0.1293], ["As", 0.6246, 0.125, 0.1293], ["As", 0.8754, 0.375, 0.1293], ["As", 0.6246, 0.625, 0.1293], ["As", 0.8754, 0.875, 0.1293], ["Al", 0.0063, 0.9987, 0.0857], ["Ga", 0.2486, 0.2516, 0.0849], ["Al", 0.9984, 0.498, 0.085], ["Ga", 0.2521, 0.7514, 0.0869], ["Al", 0.5083, 0.9967, 0.0845], ["Ga", 0.7539, 0.2498, 0.0852], ["Al", 0.4959, 0.5036, 0.0868], ["Ga", 0.7489, 0.7551, 0.0846], ["As", 0.1217, 0.3765, 0.0391], ["As", 0.3821, 0.1269, 0.0446], ["As", 0.1409, 0.8816, 0.043], ["As", 0.3816, 0.6369, 0.0425], ["As", 0.6308, 0.3882, 0.0459], ["As", 0.8834, 0.1227, 0.0428], ["As", 0.6334, 0.8773, 0.0374], ["As", 0.8816, 0.6329, 0.0426], ["Al", 0.0017, 0.2364, 0.9955], ["Ga", 0.3037, 0.9684, 0.0014], ["Al", 0.0035, 0.7714, 0.0013], ["Ga", 0.2291, 0.5382, 0.0042], ["Al", 0.516, 0.2527, 0.0062], ["Ga", 0.7996, 0.9759, 0.996], ["Al", 0.5096, 0.7482, 0.992], ["Ga", 0.7153, 0.55, 0.0052], ["O", 0.9301, 0.9985, 0.4863], ["O", 0.8657, 0.0739, 0.8499], ["O", 0.2691, 0.0278, 0.9498], ["Si", 0.8804, 0.6916, 0.8756], ["O", 0.2801, 0.0663, 0.8121], ["O", 0.1583, 0.4538, 0.8256], ["O", 0.6568, 0.193, 0.6898], ["O", 0.1393, 0.7693, 0.7124], ["Si", 0.1881, 0.3128, 0.6934], ["O", 0.603, 0.9591, 0.6882], ["O", 0.1956, 0.1928, 0.668], ["O", 0.346, 0.5917, 0.8317], ["O", 0.3455, 0.1767, 0.5321], ["O", 0.5073, 0.3246, 0.7328], ["Si", 0.2199, 0.748, 0.7522], ["O", 0.4705, 0.5515, 0.5434], ["Hf", 0.9692, 0.2743, 0.7527], ["Si", 0.5632, 0.2241, 0.579], ["O", 0.901, 0.8599, 0.7608], ["Hf", 0.405, 0.8997, 0.91], ["O", 0.0198, 0.5001, 0.9351], ["O", 0.4387, 0.9516, 0.7703], ["Si", 0.9741, 0.0962, 0.818], ["Si", 0.0697, 0.8372, 0.677], ["Si", 0.6757, 0.9824, 0.5935], ["O", 0.7408, 0.0501, 0.632], ["O", 0.0645, 0.1478, 0.9581], ["O", 0.4339, 0.2365, 0.602], ["Si", 0.6436, 0.7163, 0.4963], ["O", 0.9174, 0.6661, 0.5422], ["N", 0.3177, 0.3905, 0.6875], ["O", 0.1591, 0.0345, 0.5281], ["N", 0.9314, 0.4369, 0.7818], ["O", 0.6014, 0.522, 0.8933], ["Si", 0.6799, 0.5991, 0.9247], ["Si", 0.8205, 0.7921, 0.7941], ["O", 0.249, 0.2668, 0.9474], ["Hf", 0.2546, 0.0305, 0.6689], ["O", 0.6713, 0.2945, 0.6004], ["O", 0.3241, 0.8516, 0.5437], ["Si", 0.9181, 0.9827, 0.7353], ["N", 0.6194, 0.6427, 0.9694], ["Hf", 0.3454, 0.5845, 0.8915], ["O", 0.9169, 0.5621, 0.8587], ["O", 0.1076, 0.6729, 0.9752], ["O", 0.1235, 0.118, 0.4471], ["O", 0.5076, 0.1284, 0.4627], ["N", 0.4482, 0.4464, 0.4722], ["O", 0.7821, 0.5002, 0.9428], ["O", 0.7633, 0.9061, 0.5649], ["O", 0.4257, 0.7239, 0.9121], ["Hf", 0.6289, 0.5828, 0.6695], ["O", 0.6165, 0.6436, 0.4526], ["O", 0.7516, 0.6933, 0.8972], ["O", 0.8572, 0.3753, 0.4374], ["Si", 0.1908, 0.1409, 0.9353], ["O", 0.9136, 0.337, 0.8961], ["O", 0.6268, 0.118, 0.8084], ["O", 0.7633, 0.0665, 0.9369], ["O", 0.1998, 0.2894, 0.5709], ["Si", 0.9003, 0.5597, 0.7603], ["O", 0.1792, 0.6288, 0.7752], ["O", 0.9489, 0.3006, 0.6216], ["O", 0.1793, 0.6276, 0.897], ["Si", 0.969, 0.3925, 0.658], ["Si", 0.4, 0.6691, 0.6947], ["O", 0.9518, 0.5986, 0.718], ["N", 0.9511, 0.0931, 0.7672], ["N", 0.8213, 0.4389, 0.5478], ["Si", 0.191, 0.4379, 0.5664], ["Hf", 0.19, 0.9272, 0.5717], ["N", 0.1126, 0.4233, 0.6675], ["O", 0.4612, 0.3337, 0.9664], ["O", 0.1543, 0.8985, 0.6423], ["Hf", 0.5661, 0.9559, 0.8093], ["O", 0.0553, 0.4769, 0.5628], ["Si", 0.7011, 0.0594, 0.6797], ["Si", 0.3121, 0.1952, 0.5798], ["O", 0.2621, 0.4684, 0.5252], ["O", 0.548, 0.3369, 0.819], ["O", 0.3776, 0.8907, 0.4619], ["Si", 0.3005, 0.9812, 0.7725], ["Si", 0.8779, 0.1319, 0.5032], ["Hf", 0.4442, 0.2682, 0.4887], ["O", 0.7183, 0.2864, 0.7609], ["O", 0.0325, 0.8663, 0.5617], ["O", 0.9067, 0.8693, 0.9805], ["O", 0.6914, 0.8445, 0.7947], ["O", 0.8387, 0.1302, 0.5505], ["O", 0.6166, 0.1536, 0.9874], ["Si", 0.9009, 0.6377, 0.6729], ["Si", 0.2441, 0.4893, 0.6553], ["Si", 0.3466, 0.3678, 0.9404], ["O", 0.6219, 0.5357, 0.6142], ["Si", 0.6243, 0.1101, 0.9416], ["O", 0.9896, 0.2252, 0.506], ["O", 0.2876, 0.6208, 0.6683], ["Hf", 0.8111, 0.1882, 0.8887], ["Si", 0.3935, 0.8053, 0.5038], ["Si", 0.5234, 0.8778, 0.6575], ["Si", 0.6593, 0.2554, 0.8055], ["Hf", 0.996, 0.4153, 0.8395], ["O", 0.5956, 0.0865, 0.5718], ["Hf", 0.8873, 0.8327, 0.5325], ["O", 0.0032, 0.2402, 0.8212], ["O", 0.3342, 0.4537, 0.7675], ["O", 0.2936, 0.4977, 0.9543], ["O", 0.262, 0.0767, 0.6018], ["O", 0.2593, 0.4874, 0.6061], ["Si", 0.3786, 0.5384, 0.5061], ["Si", 0.6446, 0.31, 0.718], ["Si", 0.4072, 0.424, 0.7267], ["O", 0.5208, 0.0264, 0.9283], ["Si", 0.903, 0.4205, 0.9374], ["O", 0.4059, 0.8575, 0.9764], ["Si", 0.0741, 0.6325, 0.9284], ["O", 0.6824, 0.4327, 0.6975], ["O", 0.3529, 0.7309, 0.7353], ["O", 0.8055, 0.0273, 0.7103], ["O", 0.9178, 0.3269, 0.6986], ["O", 0.1855, 0.1358, 0.8857], ["Si", 0.2031, 0.0289, 0.8525], ["O", 0.4738, 0.5471, 0.71], ["O", 0.5848, 0.8873, 0.6129], ["O", 0.553, 0.3078, 0.5381], ["O", 0.7616, 0.7907, 0.4805], ["O", 0.0725, 0.0062, 0.8343], ["N", 0.3852, 0.3979, 0.8921], ["O", 0.5041, 0.908, 0.8599], ["O", 0.1351, 0.2901, 0.7383], ["O", 0.9825, 0.7434, 0.656], ["O", 0.9749, 0.7222, 0.9113], ["O", 0.9031, 0.5173, 0.6469], ["N", 0.5111, 0.7338, 0.6707], ["Hf", 0.6328, 0.4878, 0.5581], ["O", 0.5368, 0.8032, 0.5093], ["O", 0.9917, 0.5209, 0.4881], ["O", 0.2614, 0.9202, 0.8758], ["Hf", 0.1594, 0.1867, 0.504], ["O", 0.2224, 0.8616, 0.7812], ["O", 0.2594, 0.0285, 0.7284], ["Hf", 0.8357, 0.2866, 0.578], ["O", 0.8974, 0.3291, 0.9738], ["O", 0.6848, 0.6356, 0.5324], ["Si", 0.2568, 0.529, 0.8005], ["O", 0.2759, 0.2702, 0.4669], ["O", 0.3983, 0.9457, 0.657], ["O", 0.0129, 0.9522, 0.699], ["O", 0.7684, 0.6819, 0.6778], ["Hf", 0.5503, 0.3634, 0.8779], ["O", 0.8134, 0.6524, 0.7797], ["O", 0.7686, 0.1705, 0.4757], ["O", 0.8812, 0.7863, 0.8387], ["N", 0.3373, 0.6755, 0.4861], ["O", 0.6357, 0.2235, 0.9079], ["Si", 0.9403, 0.5251, 0.5343], ["O", 0.7519, 0.2881, 0.8422]]}, "structure_after_r2scan": {"lattice_angstrom": [[11.347, 0.0, 0.0], [0.0, 11.347, 0.0], [0.0, 0.0, 32.915]], "sites_fractional": [["Al", 0.0076, 0.0115, 0.4372], ["Ga", 0.2198, 0.2246, 0.4141], ["Al", 0.9582, 0.476, 0.4397], ["Ga", 0.2851, 0.7364, 0.4334], ["Al", 0.4631, 0.9986, 0.4367], ["Ga", 0.7688, 0.2459, 0.4264], ["Al", 0.5211, 0.5181, 0.4332], ["Ga", 0.7354, 0.7459, 0.423], ["As", 0.1115, 0.3882, 0.3889], ["As", 0.3673, 0.1096, 0.3819], ["As", 0.1231, 0.857, 0.3979], ["As", 0.3878, 0.6185, 0.3845], ["As", 0.6188, 0.3655, 0.3905], ["As", 0.8831, 0.1102, 0.3855], ["As", 0.6123, 0.8896, 0.3909], ["As", 0.8754, 0.6223, 0.3899], ["Al", 0.9979, 0.2512, 0.345], ["Ga", 0.2363, 0.9844, 0.3446], ["Al", 0.9998, 0.7482, 0.3469], ["Ga", 0.2482, 0.4977, 0.3448], ["Al", 0.4965, 0.2475, 0.3447], ["Ga", 0.7478, 0.9981, 0.3445], ["Al", 0.5031, 0.7547, 0.3442], ["Ga", 0.7459, 0.4934, 0.3467], ["As", 0.1246, 0.125, 0.3017], ["As", 0.3754, 0.375, 0.3017], ["As", 0.1246, 0.625, 0.3017], ["As", 0.3754, 0.875, 0.3017], ["As", 0.6246, 0.125, 0.3017], ["As", 0.8754, 0.375, 0.3017], ["As", 0.6246, 0.625, 0.3017], ["As", 0.8754, 0.875, 0.3017], ["Al", 0.0, 0.0, 0.2586], ["Ga", 0.25, 0.25, 0.2586], ["Al", 0.0, 0.5, 0.2586], ["Ga", 0.25, 0.75, 0.2586], ["Al", 0.5, 0.0, 0.2586], ["Ga", 0.75, 0.25, 0.2586], ["Al", 0.5, 0.5, 0.2586], ["Ga", 0.75, 0.75, 0.2586], ["As", 0.1246, 0.375, 0.2155], ["As", 0.3754, 0.125, 0.2155], ["As", 0.1246, 0.875, 0.2155], ["As", 0.3754, 0.625, 0.2155], ["As", 0.6246, 0.375, 0.2155], ["As", 0.8754, 0.125, 0.2155], ["As", 0.6246, 0.875, 0.2155], ["As", 0.8754, 0.625, 0.2155], ["Al", 0.0, 0.25, 0.1724], ["Ga", 0.25, 0.0, 0.1724], ["Al", 0.0, 0.75, 0.1724], ["Ga", 0.25, 0.5, 0.1724], ["Al", 0.5, 0.25, 0.1724], ["Ga", 0.75, 0.0, 0.1724], ["Al", 0.5, 0.75, 0.1724], ["Ga", 0.75, 0.5, 0.1724], ["As", 0.1246, 0.125, 0.1293], ["As", 0.3754, 0.375, 0.1293], ["As", 0.1246, 0.625, 0.1293], ["As", 0.3754, 0.875, 0.1293], ["As", 0.6246, 0.125, 0.1293], ["As", 0.8754, 0.375, 0.1293], ["As", 0.6246, 0.625, 0.1293], ["As", 0.8754, 0.875, 0.1293], ["Al", 0.0051, 0.9989, 0.0859], ["Ga", 0.2495, 0.2506, 0.0851], ["Al", 0.9986, 0.4968, 0.0853], ["Ga", 0.2513, 0.7515, 0.0874], ["Al", 0.5068, 0.9992, 0.084], ["Ga", 0.7518, 0.25, 0.0854], ["Al", 0.4948, 0.5033, 0.0869], ["Ga", 0.7478, 0.755, 0.0852], ["As", 0.1209, 0.3732, 0.0397], ["As", 0.3812, 0.1293, 0.0425], ["As", 0.1389, 0.8805, 0.0432], ["As", 0.3778, 0.6344, 0.0429], ["As", 0.6268, 0.3872, 0.0449], ["As", 0.8795, 0.1211, 0.0431], ["As", 0.631, 0.8764, 0.0373], ["As", 0.8791, 0.6311, 0.0436], ["Al", 0.9995, 0.2343, 0.9968], ["Ga", 0.3005, 0.9659, 0.0016], ["Al", 0.9999, 0.7684, 0.0027], ["Ga", 0.2236, 0.5366, 0.005], ["Al", 0.5133, 0.2566, 0.0025], ["Ga", 0.798, 0.9726, 0.997], ["Al", 0.5048, 0.7455, 0.9934], ["Ga", 0.7131, 0.5498, 0.0069], ["O", 0.9251, 0.9974, 0.4852], ["O", 0.8567, 0.063, 0.8505], ["O", 0.2652, 0.0249, 0.9496], ["Si", 0.8683, 0.6835, 0.877], ["O", 0.2676, 0.0653, 0.8113], ["O", 0.1423, 0.4521, 0.8271], ["O", 0.6365, 0.1859, 0.6926], ["O", 0.1185, 0.7712, 0.7139], ["Si", 0.1749, 0.3052, 0.6932], ["O", 0.5747, 0.9561, 0.688], ["O", 0.1833, 0.1867, 0.667], ["O", 0.3288, 0.5939, 0.8309], ["O", 0.3381, 0.1748, 0.5322], ["O", 0.4886, 0.3208, 0.7354], ["Si", 0.2014, 0.7463, 0.7527], ["O", 0.457, 0.5452, 0.546], ["Hf", 0.9574, 0.2688, 0.7534], ["Si", 0.5539, 0.217, 0.5806], ["O", 0.8859, 0.8545, 0.7636], ["Hf", 0.3971, 0.8972, 0.9112], ["O", 0.0167, 0.4924, 0.9342], ["O", 0.4275, 0.9468, 0.7714], ["Si", 0.9642, 0.0896, 0.8186], ["Si", 0.0477, 0.8369, 0.6782], ["Si", 0.6675, 0.9748, 0.5962], ["O", 0.7277, 0.0412, 0.6359], ["O", 0.0591, 0.1448, 0.9587], ["O", 0.4236, 0.2279, 0.6029], ["Si", 0.6391, 0.7099, 0.4955], ["O", 0.9037, 0.6613, 0.5451], ["N", 0.3033, 0.385, 0.6877], ["O", 0.1573, 0.0265, 0.5245], ["N", 0.9219, 0.4296, 0.783], ["O", 0.5919, 0.5107, 0.8972], ["Si", 0.6718, 0.5931, 0.9266], ["Si", 0.8068, 0.7844, 0.7966], ["O", 0.244, 0.2631, 0.9485], ["Hf", 0.241, 0.0237, 0.6679], ["O", 0.6601, 0.2892, 0.6022], ["O", 0.3219, 0.8489, 0.5428], ["Si", 0.8957, 0.9765, 0.7376], ["N", 0.6144, 0.64, 0.9712], ["Hf", 0.3354, 0.5849, 0.8905], ["O", 0.9027, 0.5536, 0.86], ["O", 0.0997, 0.6657, 0.9765], ["O", 0.1213, 0.1148, 0.4452], ["O", 0.5037, 0.1229, 0.4636], ["N", 0.4463, 0.4434, 0.4738], ["O", 0.7794, 0.4992, 0.944], ["O", 0.7593, 0.9031, 0.5678], ["O", 0.4216, 0.7228, 0.9096], ["Hf", 0.6124, 0.5763, 0.6703], ["O", 0.6133, 0.6412, 0.4513], ["O", 0.7378, 0.6867, 0.8972], ["O", 0.8603, 0.3704, 0.4329], ["Si", 0.1848, 0.1375, 0.9357], ["O", 0.9034, 0.3286, 0.8987], ["O", 0.6205, 0.1147, 0.808], ["O", 0.7616, 0.0582, 0.9379], ["O", 0.191, 0.2861, 0.5713], ["Si", 0.89, 0.5536, 0.7621], ["O", 0.159, 0.6271, 0.7757], ["O", 0.935, 0.2958, 0.6228], ["O", 0.1722, 0.6311, 0.8988], ["Si", 0.9542, 0.3878, 0.6592], ["Si", 0.3823, 0.6637, 0.6952], ["O", 0.9384, 0.5926, 0.7193], ["N", 0.9365, 0.0881, 0.768], ["N", 0.8101, 0.4316, 0.5489], ["Si", 0.1801, 0.4338, 0.5662], ["Hf", 0.1852, 0.9236, 0.5691], ["N", 0.0983, 0.4163, 0.6679], ["O", 0.4635, 0.3261, 0.9578], ["O", 0.1327, 0.8982, 0.6439], ["Hf", 0.5568, 0.9544, 0.8098], ["O", 0.0445, 0.4727, 0.5626], ["Si", 0.6788, 0.0515, 0.6828], ["Si", 0.3017, 0.1913, 0.5796], ["O", 0.2519, 0.4649, 0.5251], ["O", 0.5436, 0.3307, 0.8249], ["O", 0.3752, 0.885, 0.4609], ["Si", 0.2893, 0.977, 0.7726], ["Si", 0.8746, 0.1302, 0.5027], ["Hf", 0.4401, 0.2632, 0.4888], ["O", 0.7022, 0.2874, 0.7623], ["O", 0.0288, 0.8609, 0.5594], ["O", 0.904, 0.8659, 0.9814], ["O", 0.6769, 0.8348, 0.7979], ["O", 0.8369, 0.1268, 0.5502], ["O", 0.6187, 0.1587, 0.9867], ["Si", 0.8848, 0.6323, 0.6748], ["Si", 0.2284, 0.4835, 0.6557], ["Si", 0.3362, 0.3663, 0.9387], ["O", 0.6139, 0.5331, 0.6148], ["Si", 0.6226, 0.1001, 0.9428], ["O", 0.9875, 0.2222, 0.5045], ["O", 0.2691, 0.6153, 0.6693], ["Hf", 0.8051, 0.1785, 0.889], ["Si", 0.3908, 0.8004, 0.5031], ["Si", 0.505, 0.8692, 0.6563], ["Si", 0.6528, 0.2526, 0.808], ["Hf", 0.9813, 0.4069, 0.841], ["O", 0.5897, 0.0799, 0.5738], ["Hf", 0.8787, 0.8276, 0.5336], ["O", 0.9958, 0.2327, 0.8223], ["O", 0.3137, 0.4514, 0.7679], ["O", 0.2912, 0.4951, 0.9554], ["O", 0.2485, 0.0724, 0.6003], ["O", 0.2447, 0.484, 0.6066], ["Si", 0.3709, 0.534, 0.507], ["Si", 0.6252, 0.3047, 0.72], ["Si", 0.3893, 0.42, 0.7278], ["O", 0.5199, 0.0107, 0.9345], ["Si", 0.8977, 0.416, 0.9391], ["O", 0.3955, 0.8485, 0.9769], ["Si", 0.0655, 0.6275, 0.9296], ["O", 0.6619, 0.4243, 0.6972], ["O", 0.3336, 0.7272, 0.7352], ["O", 0.7742, 0.0149, 0.7163], ["O", 0.9035, 0.323, 0.7001], ["O", 0.1794, 0.1334, 0.8861], ["Si", 0.1949, 0.0263, 0.8526], ["O", 0.4562, 0.5425, 0.7109], ["O", 0.5759, 0.8776, 0.6134], ["O", 0.545, 0.2997, 0.5395], ["O", 0.7585, 0.7851, 0.4816], ["O", 0.064, 0.0014, 0.8351], ["N", 0.3666, 0.3978, 0.8899], ["O", 0.4959, 0.9224, 0.8616], ["O", 0.1223, 0.28, 0.738], ["O", 0.9635, 0.7394, 0.6572], ["O", 0.9618, 0.7128, 0.9131], ["O", 0.8892, 0.513, 0.6481], ["N", 0.4935, 0.7265, 0.6707], ["Hf", 0.6198, 0.4811, 0.5589], ["O", 0.5339, 0.7982, 0.5088], ["O", 0.9753, 0.5206, 0.4888], ["O", 0.2554, 0.9181, 0.8755], ["Hf", 0.1557, 0.1813, 0.5018], ["O", 0.2091, 0.8592, 0.7819], ["O", 0.2504, 0.0206, 0.7274], ["Hf", 0.8236, 0.2798, 0.5791], ["O", 0.8958, 0.3313, 0.9772], ["O", 0.6736, 0.6232, 0.5306], ["Si", 0.2379, 0.528, 0.8011], ["O", 0.2743, 0.2668, 0.466], ["O", 0.3778, 0.932, 0.652], ["O", 0.9832, 0.9487, 0.6993], ["O", 0.7514, 0.6735, 0.6808], ["Hf", 0.5342, 0.3538, 0.8839], ["O", 0.8023, 0.6456, 0.7812], ["O", 0.7646, 0.1725, 0.4762], ["O", 0.8718, 0.7788, 0.8403], ["N", 0.3335, 0.6709, 0.4857], ["O", 0.6283, 0.205, 0.9059], ["Si", 0.9272, 0.5207, 0.5354], ["O", 0.7559, 0.2795, 0.8415]]}, "definitions": "The barrier for holes is the channel's valence edge less the insulator's, and that for electrons is the insulator's conduction edge less the channel's. By our own rule, the glass's valence edge passes over one filled level for every 20 anions, which in oxides usually puts it 0.2 to 0.7 eV under the highest, and with nitrogen can put it further. Its conduction edge passes over up to as many empty levels that are spread over fewer than ten atoms.", "run_times": ["r²SCAN and HSE06 on the channel's crystal in our DFT code (8 atoms): 41 s on 16 vCPUs (AMD EPYC).", "melt, quench and vibrations of the glass with PET-MAD, 6 runs (116 atoms): 943 to 2,788 s each on 4 vCPUs (AMD EPYC, Intel Xeon).", "r²SCAN relaxation of the glass in our DFT code, 6 runs (116 atoms): 164 to 532 s each on 16 vCPUs (AMD EPYC, Intel Xeon).", "levels of the glass in our DFT code, once with HSE06 and twice with dielectric-dependent PBE0, 6 runs (116 atoms): 365 to 622 s each on 16 vCPUs (AMD EPYC, Intel Xeon).", "melt and quench of the insulator on the channel with PET-MAD, 10 runs (245 atoms): 587 to 1,393 s each on 16 vCPUs (AMD EPYC, Intel Xeon).", "r²SCAN relaxation of the stack in our DFT code, 10 runs (245 atoms): 285 to 604 s each on 16 vCPUs (Intel Xeon)."]}